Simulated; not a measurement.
{"step": "C2H5* → CH3CH* + H*", "face": "δ-Ni₂Si(100)", "about": "Part of a network of reactions for the thermal atomic layer deposition of Ni2Si on itself. The slab was cut from the crystal at rev-vdW-DF2's lattice (a = 5.016, b = 3.715, c = 7.040 Å), and is 6.9 Å thick, with its lowest 44% of atoms held and Ni outermost. In rev-vdW-DF2 it had the lowest surface energy, by only 1 to 3%, of 57 endings of 9 low-index faces that aren't polar, each in its smallest cell, at chemical potentials midway between those of the film's equilibria with its two neighbouring solids. In rev-vdW-DF2's tests of this slab with Cl, CO and an adatom, a finer k-mesh than the energies' moved an energy of adsorption by up to 0.007 eV (0.5%), a wider cell (where the site was the same) by 0.009 eV (0.7%), and more held layers by 0.07 eV (5.0%), where the percentages are of those energies' mean size. The film is taken to be this form of the crystal, though it may grow in another, or be amorphous.", "method": "Plane-wave PAW DFT in our DFT code. rev-vdW-DF2 made the structures and vibrations, from starts that learned potentials proposed, and r²SCAN+rVV10, optB88-vdW and RPBE are single points on those structures. optB88-vdW is close kin to rev-vdW-DF2, so their agreement shows little, and RPBE has no dispersion, so it binds large fragments too weakly. A star marks what is adsorbed. Each fragment is alone in its cell on a clean face, where a film that grows is crowded and rough. Energies are electronic, with no zero-point energy unless they say so. The slab is Ni48Si24, with its lowest 32 atoms held, in a cell of 1.05 nm² by 22.5 Å, with a dipole correction. Its k-mesh is 2×2 shifted for structures and 3×3 for energies, which are extrapolated from a Gaussian smearing of 0.2 eV. Each energy had a search for lower electronic states. rev-vdW-DF2's also tested for a magnet, and the other methods have spin only where it found one. Wavenumbers are with the slab held still, so by the reduced mass the stretch of a bond to one of its atoms is too low, by up to about half where that atom is much the lighter. Reactants and products are each at their lowest found, and apart, from runs that aren't among those timed here. Atoms count as bonded within 1.22 times the sum of their covalent radii plus 0.1 Å, and hollows of different stacking aren't told apart.", "search": "The learned potential PET-MAD began 18 scans and 40 guesses with the bonds half made, and refined the lowest, which it also tried at 24 other places. Another learned potential climbed from 32 copies of the lowest tops. DFT tried 4 of the lowest paths, and a lower one may exist. Moves between sites and conformers are taken to be faster than the step. One calculator jumped between all these structures, which is the likely cause of any warning on its trajectory's energy.", "known_errors": ["Against 15 barriers of small molecules on Ru, Rh, Ir and NiAl, derived from measurements (three are those of functionals that match molecular beams, one of them RPBE), the mean absolute error was 0.41 eV (46% of the mean size) in rev-vdW-DF2, 0.50 (55%) in r²SCAN+rVV10, 0.35 (39%) in optB88-vdW and 0.16 (18%) in RPBE. On average rev-vdW-DF2 put the 7 from the gas 0.56 eV (77%) too low, the 5 splittings on the surface 0.29 eV (31%) too low and the 3 recombinations 0.28 eV (22%) too high. In rev-vdW-DF2, 29 differences between them of over 0.2 eV (0.87 on average) were 58% off, and 86% had the right sign. So rev-vdW-DF2 missed our pass mark (0.2 eV and 25%, with differences under 50% off and 85% right in sign). RPBE met it. Trends between faces are barely tested. No measured case had a halogen, a precursor or a large ligand, or was on Mo or a silicide.", "A random 162 steps were searched again on PET-MAD alone, about three times as hard and from another seed. In rev-vdW-DF2 its top was over 0.1 eV lower (about 14% of a typical barrier) in 24, and that much higher in 11. Only 10 of the lower ones were converged saddles that lead to the products, and those were at most 0.5 eV lower.", "As a test of the program alone, VASP made r²SCAN+rVV10 single points on the same structures for 1099 steps of smaller fragments without spin. Its barriers differed from our DFT code's by a mean 0.004 eV (0.6% of their mean size), and by at most 0.03."], "outcome": "The top is a saddle that was converged on DFT's forces, with a negative curvature along its mode. DFT relaxations from its two sides gave the structures before and after it. Those could stop at 0.05 eV/Å, so either may be a shelf and no true minimum.", "top_above_the_reactants_eV": {"rev-vdW-DF2": 0.67, "r²SCAN+rVV10": 0.72, "optB88-vdW": 0.69, "RPBE": 0.71, "range": "0.05 eV, 7% of their mean size (0.05 eV without RPBE)"}, "reaction_energy_eV": {"rev-vdW-DF2": 0.37, "r²SCAN+rVV10": 0.42, "optB88-vdW": 0.38, "RPBE": 0.39, "range": "0.05 eV, 13% of their mean size (0.05 eV without RPBE)", "signs": "agree"}, "rates": {"about": "By transition-state theory, at kT/h over the highest in free energy of the top and the two sides, with no tunnelling, diffusion or count of equivalent paths. Where two fragments meet, a constant is per site, and is to be multiplied by both coverages. The adsorbate's atoms vibrate harmonically on a rigid slab, with imaginary modes and those under 50 cm⁻¹ raised to that, which understates the entropy of what is loosely bound.", "°C": [200, 300, 400], "forward": {"rev-vdW-DF2_zero_point_change_to_the_top_eV": -0.13, "rev-vdW-DF2_prefactor_over_the_top_at_300_°C_per_s": "6.2e+12", "log10_rate_constant_per_s": {"rev-vdW-DF2": [7.0, 8.1, 8.8], "r²SCAN+rVV10": [6.5, 7.7, 8.5], "optB88-vdW": [6.8, 7.9, 8.7], "RPBE": [6.6, 7.7, 8.5], "range": [0.5, 0.4, 0.3], "range_without_RPBE": [0.5, 0.4, 0.3]}}, "backward": {"rev-vdW-DF2_zero_point_change_to_the_top_eV": -0.01, "rev-vdW-DF2_prefactor_over_the_top_at_300_°C_per_s": "9.4e+12", "log10_rate_constant_per_s": {"rev-vdW-DF2": [9.8, 10.4, 10.8], "r²SCAN+rVV10": [9.9, 10.5, 10.9], "optB88-vdW": [9.8, 10.4, 10.8], "RPBE": [9.6, 10.3, 10.7], "range": [0.3, 0.2, 0.2], "range_without_RPBE": [0.1, 0.1, 0.1]}}}, "in_rev-vdW-DF2": {"apart": {"C2H5*": "C to 1 Ni and 1 Si; H to 1 Ni", "CH3CH*": "C to 1 Ni and 1 Si", "H*": "H to 2 Ni"}, "along_the_path": {"before": {"eV_against_the_top_on_the_structures_mesh": -0.66, "parting_C1–H3_Å": 1.15, "bonded": "C to 1 Ni and 1 Si; H to 1 Ni"}, "top": {"eV_against_the_top_on_the_structures_mesh": 0.0, "parting_C1–H3_Å": 1.99, "bonded": "C to 1 Ni and 1 Si; H to 1 Ni"}, "after": {"eV_against_the_top_on_the_structures_mesh": -0.01, "parting_C1–H3_Å": 2.41, "bonded": "C to 1 Ni and 1 Si; H to 1 Ni"}}, "at_the_top": {"bonds_to_the_slab_Å": {"C1–Si(s)": [1.89], "C1–Ni(s)": [2.02], "H3–Ni(s)": [1.47]}, "own_bonds_Å": {"C1–H2": 1.1, "C1–C4": 1.51, "C4–H5": 1.1, "C4–H6": 1.1, "C4–H7": 1.1}, "bader_charge_e": -0.77, "bader_charges_e": {"C1": -0.76, "H2": 0.03, "H3": -0.09, "C4": 0.04, "H5": 0.01, "H6": 0.01, "H7": -0.01}, "work_function_eV": {"clean": 4.95, "with_it": 4.79}, "d_band_centre_of_the_bonded_atoms_when_clean_eV": -1.33, "largest_move_of_a_slab_atom_Å": 0.13, "wavenumbers_cm-1": "330i 107 142 179 267 303 402 518 851 937 989 1034 1216 1345 1416 1428 1951 2913 2971 2979 2993", "structure_Å": "C1 0.00 0.00 1.22; H2 -0.83 0.58 1.66; H3 1.25 1.52 1.54; C4 0.61 -0.97 2.21; H5 -0.16 -1.69 2.56; H6 1.00 -0.45 3.09; H7 1.43 -1.55 1.77; Si(s) -0.40 -0.50 -0.56; Ni(s) 1.18 1.19 0.10"}}, "run_times": ["a search for a fragment's poses with the learned potential PET-MAD (79 atoms): 273 s on 16 vCPUs (AMD EPYC).", "a search for a step's saddles with the learned potential PET-MAD (79 atoms): 762 s on 16 vCPUs (AMD EPYC).", "rev-vdW-DF2 search for a saddle and its ends in our DFT code, with the learned potential PET-MAD choosing the steps, 2 runs (79 atoms): 241 to 469 s each on 16 vCPUs (AMD EPYC).", "rev-vdW-DF2 relaxation of a slab in our DFT code (72 atoms): 23 s on 16 vCPUs (AMD EPYC).", "rev-vdW-DF2 single point on a slab in our DFT code, with a search for lower electronic states, 3 runs (72 to 79 atoms): 21 to 215 s each on 16 vCPUs (AMD EPYC).", "r²SCAN+rVV10 single point on a slab in our DFT code, with a search for lower electronic states, 2 runs (72 to 79 atoms): 89 to 117 s each on 16 vCPUs (AMD EPYC).", "optB88-vdW single point on a slab in our DFT code, with a search for lower electronic states, 2 runs (72 to 79 atoms): 32 to 65 s each on 16 vCPUs (AMD EPYC).", "RPBE single point on a slab in our DFT code, with a search for lower electronic states, 2 runs (72 to 79 atoms): 26 to 27 s each on 16 vCPUs (AMD EPYC).", "searches for saddles and their ends with a learned potential, and not DFT (79 atoms): 19 s on one shared H100.", "rev-vdW-DF2 force constants of an adsorbate by finite differences in our DFT code, 2 runs (79 atoms): 230 to 341 s each on 16 vCPUs (AMD EPYC)."]}